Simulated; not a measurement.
{"series": "Al(C2H5)Br2*, on the clean faces of conductors", "what_changes": "the face", "about": "These values are gathered from the members' own records, and the series may have further members that aren't given here. A pair of members is compared in the methods that have both. The methods disagree on it if two put it in opposite orders, each by more than any stated margin, and it's otherwise too close to tell if one is within that margin. Signs are counted likewise. A percentage is null where the mean size is within the margin. Agreement between methods doesn't show that they're right.", "quantities": [{"quantity": "the energy of Al(C2H5)Br2(g) → Al(C2H5)Br2*, in eV", "methods_and_checks": ["Plane-wave PAW DFT. rev-vdW-DF2 made the structures and vibrations, from starts that learned potentials proposed, and r²SCAN+rVV10, optB88-vdW and RPBE are single points on those structures. optB88-vdW is close kin to rev-vdW-DF2, so their agreement shows little, and RPBE has no dispersion, so it binds large fragments too weakly. A star marks what is adsorbed. Each fragment is alone in its cell on a clean face, where a film that grows is crowded and rough. Energies are electronic, with no zero-point energy unless they say so. Against 9 binding energies of H, O and small molecules on Ru, Rh and Ir, derived from measurements, the mean absolute error was 0.33 eV (29% of the mean size) in rev-vdW-DF2, 0.49 (43%) in r²SCAN+rVV10, 0.33 (29%) in optB88-vdW and 0.29 (25%) in RPBE. In rev-vdW-DF2, all of them were too strong. RPBE's error is mostly that of NH₃ and two alkanes, which it binds too weakly or not at all. In rev-vdW-DF2, 7 differences between them of over 0.2 eV (0.61 on average) were 25% off, and 100% had the right sign. So rev-vdW-DF2 missed our pass mark (0.2 eV and 25%, with differences under 50% off and 85% right in sign). Trends between faces are barely tested. No measured case had a halogen, a precursor or a large ligand, or was on Mo or a compound. In all 26 whole reactions that were checked against tabulated enthalpies (of metal halides, carbonyls and RuO₄), all four methods put the way from the gaseous precursor to the film too far uphill, by a mean 1.6 to 1.9 eV a molecule (47% to 57% of the mean size). Their spread doesn't show this error, and how it's shared among the steps is unknown."], "members": [{"member": "Al₃Sc(111)", "note": "In DFT 1 of its 5 starts didn't stay whole, and the lowest of those became Al(C2H5)Br* + Br*, so this minimum may be a high and short-lived one, whose energy is no guide to how strongly the face binds it.", "rev-vdW-DF2": -2.05, "r²SCAN+rVV10": -2.11, "optB88-vdW": -2.09, "RPBE": -0.9}, {"member": "Al₃Ta(110)", "rev-vdW-DF2": -2.15, "r²SCAN+rVV10": -2.28, "optB88-vdW": -2.14, "RPBE": -1.17}, {"member": "Al₃Ti(110)", "note": "In DFT 1 of its 5 starts didn't stay whole, and the lowest of those became AlBr2* + C2H5*, so this minimum may be a high and short-lived one, whose energy is no guide to how strongly the face binds it.", "rev-vdW-DF2": -1.93, "r²SCAN+rVV10": -2.01, "optB88-vdW": -1.92, "RPBE": -0.92}, {"member": "D0₂₃-ZrAl₃(110)", "rev-vdW-DF2": -2.1, "r²SCAN+rVV10": -2.2, "optB88-vdW": -2.09, "RPBE": -1.09}, {"member": "γ-TiAl(110)", "rev-vdW-DF2": -1.87, "r²SCAN+rVV10": -1.99, "optB88-vdW": -1.88, "RPBE": -0.93}], "agreement": {"margin": 0.05, "all methods but RPBE": {"on_each_member's_sign": {"agree": 5, "disagree": 0}, "on_each_pair's_order": {"agree": 6, "disagree": 0, "too_close_to_tell": 4}}, "all methods": {"on_each_member's_sign": {"agree": 5, "disagree": 0}, "on_each_pair's_order": {"agree": 4, "disagree": 0, "too_close_to_tell": 6}}, "r²SCAN+rVV10 against rev-vdW-DF2": {"on_each_member's_sign": {"agree": 5, "disagree": 0}, "on_each_pair's_order": {"agree": 7, "disagree": 0, "too_close_to_tell": 3}, "mean_difference": -0.098, "mean_absolute_difference_as_percent_of_the_mean_size": 4.9, "mean_absolute_difference_in_changes_between_members_as_percent_of_their_mean_size": 24.7}, "optB88-vdW against rev-vdW-DF2": {"on_each_member's_sign": {"agree": 5, "disagree": 0}, "on_each_pair's_order": {"agree": 6, "disagree": 0, "too_close_to_tell": 4}, "mean_difference": -0.004, "mean_absolute_difference_as_percent_of_the_mean_size": 0.8, "mean_absolute_difference_in_changes_between_members_as_percent_of_their_mean_size": 16.4}, "RPBE against rev-vdW-DF2": {"on_each_member's_sign": {"agree": 5, "disagree": 0}, "on_each_pair's_order": {"agree": 5, "disagree": 0, "too_close_to_tell": 5}, "mean_difference": 1.02, "mean_absolute_difference_as_percent_of_the_mean_size": 50.4, "mean_absolute_difference_in_changes_between_members_as_percent_of_their_mean_size": 61.6}}}]}